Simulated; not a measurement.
{"film": "amorphous InGaZnO₄ (cooled at 3 K/ps)", "defect": "an oxygen vacancy", "method": "Plane-wave PAW DFT in VASP 6.6.1, with the potentials In_d, Ga_d_GW, Zn, O and H, at 450 eV, in a periodic amorphous cell of about 72 metal atoms, made self-consistent at the one k-point (¼, ¼, ¼). Each run begins with a rough one in PBEsol, which in a charged cell gives a BRMIX warning, as it starts from neutral atoms. Every run is a single point at a structure that r²SCAN relaxed in our DFT code, in a cell that a learned potential had quenched. A defect's structure is a minimum from a search about one site. It needn't be the lowest there, nor its charge the stable one. The cell has one defect for about 100 O, and a uniform background cancels any charge. Its O are matched to the perfect film's by the least movement, which also names any vacant site, and a distance from the defect is from the nearest of that site and its H. The O K edge is the absorption of X-rays by one O's 1s electron, in the dipole approximation, as the mean of three polarisations. The cell is made self-consistent, without spin, with a whole 1s electron or half of one taken from that O and from the cell, in the meta-GGA r²SCAN or LAK. With that density held, the empty levels are found at four special k-points. A line's energy is its level, plus the cost in total energy of the whole hole in the same functional, plus one constant for each method, which puts crystalline ZnO's highest peak at 537.6 eV, the median of seven published spectra, which span 1.1 eV. Lines are Gaussians, 1 eV wide at half height, and there are no vibrations or excitations of a second electron. Everything is for 528 to 548 eV. The edge is where the cross-section first reaches 0.25 Mb, the mean energy is weighted by it, and a peak is a maximum that stands out by 3% of the highest. An initial-state shift is the depth of r²SCAN's 1s level with no hole, less the mean in the perfect cell. For that, the levels of the half of the atoms that lie furthest from the defect are aligned with the perfect cell's. The O is the hydroxyl's, or at a vacancy the one within 4 Å whose level the vacancy changes most, up or down. It's compared with the O at the same site of the perfect film. A film's spectrum would be the mean over all its O. The initial-state shifts aren't corrected for the charged defect's periodic images or background. In, Ga and Zn count as bonded to O within 2.65, 2.35 and 2.5 Å, and to H within 2.45, 2.2 and 2.25, and H to O within 1.3.", "film's_making": "The film is modelled by 8 cubic, periodic and stoichiometric cells of 168 atoms, with no surface and no hydrogen of their own. A learned potential cooled each from a melt, at 3 K/ps from 1,900 to 700 K, at no pressure. r²SCAN relaxed the cells to zero pressure, though a cube keeps a shear stress of about 1 GPa, and aged them: it put a vacancy (neutral, and +2) or a proton at each O, or a hydride beside each metal atom, relaxed, undid that and relaxed again, and kept any form that was over 0.04 eV lower with no O–O or metal–metal bond. A wider search can still find lower ones. A sputtered or ALD film isn't made so, and its structure may differ.", "known_errors": "At three sites in r²SCAN with a whole hole, a 3×3×3 mesh in place of the four k-points changed the cross-section by 1% on average, and moved the edge and peaks by at most 0.1 eV, though a faint peak can come or go. No larger cell was tried, and no second code has repeated a spectrum.", "lab_check": "Six measured peaks of crystalline β-Ga₂O₃, In₂O₃ and Mg(OH)₂ were compared with our nearest ones. On the scale that we had fixed beforehand, from the highest peaks of ZnO and MgO, r²SCAN's with a whole hole were 1.0 eV off on average, or 30% of the peaks' spacing, which misses our bar of 15%. That matched different peaks of MgO, so after seeing the spectra we set the scale here on ZnO alone. On it the miss is 0.5 eV (15%) with a whole hole in either functional, which is no fresh test. Half a hole does as well on the oxides, but gives no separate first peak in the hydroxide. The heights weren't checked, and we found no measured spectrum of a film like these or of a defect.", "series": "O K edges: oxygen vacancies in amorphous InGaZnO₄ (cooled at 3 K/ps)", "cell": {"name": "cell 7, site 75", "atoms_with_no_defect": "In24 Ga24 Zn24 O96", "side_Å": 12.9, "film's_density_g/cm³": 5.88}, "charge": "+2", "metals_about_the_vacant_site_in_the_perfect_film": "In3", "atoms_within_4_Å_of_the_defect_or_described_below,_by_their_numbers_in_this_cell,_xyz_in_Å": "the vacant site: 0.00 0.00 0.00; O 99: -1.77 -0.62 -0.76; In 13: -0.04 -2.02 -0.93; In 15: 0.93 0.77 1.95; In 8: -1.96 1.28 0.22; O 112: -0.23 -0.86 2.58; O 145: 1.89 -1.42 -1.48; Zn 64: 2.56 0.35 -1.09; O 84: 2.64 0.25 0.97; O 147: -0.64 2.22 1.64; O 124: 1.69 2.08 -0.96; O 161: -1.37 2.31 -1.46; O 150: 1.11 -2.81 0.84; O 101: -2.71 -0.07 1.79; Ga 28: -2.85 -1.68 0.71; O 149: -1.63 -3.01 0.13; Ga 31: 0.32 2.97 -1.79; Ga 38: 0.64 -2.57 2.61; Ga 33: -2.54 -1.48 -2.33; O 144: -0.92 -2.07 -3.01; Zn 65: 2.81 -2.75 -0.19; Ga 42: -1.82 -0.02 3.51", "about_this_form": ["The film doesn't go back once this defect is undone, so its changes include a lasting rearrangement."], "O": "atom 147", "is": "the most changed O within 4 Å", "neighbours_(and_how_many_O_each_metal_has)": "Zn at 2.13 Å (4 O), In at 2.16 Å (5 O), In at 2.16 Å (4 O), In at 2.28 Å (5 O)", "from_the_defect_Å": 2.83, "in_the_perfect_film": "Zn at 2.03 Å (4 O), In at 2.16 Å (5 O), In at 2.17 Å (6 O), In at 2.31 Å (5 O)", "moved_from_there_Å": 0.1, "initial-state_shift_in_r²SCAN_eV": 1.15, "of_which_the_change_from_the_perfect_film_eV": 0.6, "absorption_in_the_perfect_film": {"cross-section_in_Mb_at_every_0.5_eV_from_528_eV": {"r²SCAN, whole hole": "0.00 0.00 0.00 0.00 0.00 0.01 0.04 0.13 0.38 0.82 1.06 1.03 1.02 0.97 0.91 0.87 0.78 0.68 0.65 0.64 0.64 0.57 0.50 0.49 0.49 0.44 0.39 0.37 0.36 0.34 0.32 0.28 0.26 0.28 0.32 0.35 0.39 0.41 0.40 0.40 0.42", "r²SCAN, half a hole": "0.00 0.00 0.00 0.00 0.00 0.02 0.07 0.18 0.41 0.80 1.02 1.01 1.08 1.13 1.10 1.03 0.94 0.87 0.83 0.84 0.82 0.74 0.69 0.67 0.62 0.55 0.51 0.48 0.45 0.42 0.37 0.32 0.32 0.34 0.38 0.42 0.44 0.42 0.42 0.45 0.47", "LAK, whole hole": "0.00 0.00 0.00 0.00 0.00 0.01 0.05 0.14 0.41 0.83 1.04 1.01 1.01 0.99 0.94 0.87 0.75 0.64 0.61 0.61 0.61 0.53 0.45 0.45 0.46 0.43 0.38 0.35 0.34 0.32 0.31 0.29 0.28 0.29 0.32 0.35 0.39 0.40 0.40 0.40 0.40"}, "peaks_in_eV_(and_Mb)": {"r²SCAN, whole hole": "533.1 (1.07)", "r²SCAN, half a hole": "534.5 (1.13)", "LAK, whole hole": "533.0 (1.04)"}, "edge_eV": {"r²SCAN, whole hole": 531.79, "r²SCAN, half a hole": 531.71, "LAK, whole hole": 531.76}, "mean_energy_eV": {"r²SCAN, whole hole": 538.15, "r²SCAN, half a hole": 538.27, "LAK, whole hole": 538.13}}, "absorption_with_the_defect": {"cross-section_in_Mb_at_every_0.5_eV_from_528_eV": {"r²SCAN, whole hole": "0.00 0.00 0.00 0.00 0.00 0.04 0.14 0.22 0.47 0.92 1.11 1.05 1.01 0.87 0.75 0.78 0.90 0.86 0.69 0.61 0.56 0.52 0.48 0.44 0.40 0.38 0.35 0.30 0.24 0.22 0.22 0.25 0.27 0.31 0.37 0.41 0.41 0.39 0.40 0.43 0.43", "r²SCAN, half a hole": "0.00 0.00 0.00 0.00 0.01 0.06 0.17 0.28 0.52 0.89 1.09 1.16 1.15 0.98 0.87 0.97 1.13 1.05 0.91 0.85 0.78 0.71 0.64 0.56 0.52 0.49 0.42 0.35 0.29 0.27 0.28 0.30 0.33 0.40 0.44 0.44 0.42 0.41 0.44 0.46 0.46", "LAK, whole hole": "0.00 0.00 0.00 0.00 0.01 0.06 0.16 0.22 0.51 0.93 1.06 1.01 1.00 0.86 0.76 0.80 0.89 0.81 0.63 0.56 0.53 0.49 0.45 0.42 0.39 0.38 0.35 0.29 0.23 0.21 0.21 0.24 0.27 0.32 0.37 0.40 0.42 0.40 0.40 0.43 0.42"}, "peaks_in_eV_(and_Mb)": {"r²SCAN, whole hole": "533.0 (1.11), 536.2 (0.92)", "r²SCAN, half a hole": "533.7 (1.18), 536.1 (1.14)", "LAK, whole hole": "532.9 (1.06), 536.1 (0.89)"}, "edge_eV": {"r²SCAN, whole hole": 531.62, "r²SCAN, half a hole": 531.38, "LAK, whole hole": 531.6}, "mean_energy_eV": {"r²SCAN, whole hole": 537.97, "r²SCAN, half a hole": 538.01, "LAK, whole hole": 537.95}}, "change_from_the_perfect_film_eV": {"edge": {"r²SCAN, whole hole": -0.18, "r²SCAN, half a hole": -0.33, "LAK, whole hole": -0.16}, "mean energy": {"r²SCAN, whole hole": -0.18, "r²SCAN, half a hole": -0.26, "LAK, whole hole": -0.17}}, "run_times": ["r²SCAN ground state, with core levels and field gradients, in VASP, 2 runs (167 to 168 atoms): 510 to 1,044 s each on 16 vCPUs (Intel Xeon).", "r²SCAN single point with a core hole, and its absorption at that density, in VASP, 2 runs (167 to 168 atoms): 2,932 to 3,139 s each on 16 vCPUs (AMD EPYC).", "r²SCAN single point with half a core hole, and its absorption at that density, in VASP, 2 runs (167 to 168 atoms): 2,246 to 3,022 s each on 16 vCPUs (Intel Xeon).", "LAK single point with a core hole, and its absorption at that density, in VASP, 2 runs (167 to 168 atoms): 2,942 to 2,964 s each on 16 vCPUs (Intel Xeon).", "LAK ground state, with core levels and field gradients, in VASP, 2 runs (167 to 168 atoms): 598 to 1,050 s each on 16 vCPUs (Intel Xeon)."]}